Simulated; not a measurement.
{"series": "Ions by the loss of NMe3 from InClₙ(NMe3), in the gas", "what_changes": "the number of Cl ligands, n", "about": "These values are gathered from the members' own records, and the series may have further members that aren't given here. A pair of members is compared in the methods that have both. The methods disagree on it if two put it in opposite orders, each by more than any stated margin, and it's otherwise too close to tell if one is within that margin. Signs are counted likewise. A percentage is null where the mean size is within the margin. Agreement between methods doesn't show that they're right.", "quantities": [{"quantity": "the threshold at 0 K of dissociative ionisation, in eV", "methods_and_checks": ["A threshold is the least energy that an electron has to bring for the parts at rest, with no barrier or resonance calculated, and a negative one means that the step gives out energy. Single points in PySCF, in a triple-zeta basis with diffuse functions (quadruple zeta for CCSD(T)), on ωB97X-D3(BJ) structures, with a shared spin–orbit shift and, unless the value is vertical, zero-point energy. A member may never have been made. Each ion has the lowest form that any start reached. Other isomers weren't searched for, and may lie lower. The check that follows covers only the members that are marked as within it. On 16 measured thresholds of dissociative ionisation (of halomethanes, three hydrides and three carbonyls), ωB97M-V is off by a mean of 0.25 eV (2.1%), which passes the limit of 3% that was set beforehand, as do its trends."], "members": [{"member": "e⁻ + In(NMe3) → In⁺ + NMe3 + 2 e⁻", "ωB97M-V": 6.1, "PBE0-D3(BJ)": 6.24, "r²SCAN-D4": 6.35, "B2GP-PLYP-D3(BJ)": 6.19, "CCSD(T)": 6.14}, {"member": "e⁻ + InCl2(NMe3) → InCl2⁺ + NMe3 + 2 e⁻", "ωB97M-V": 9.25, "PBE0-D3(BJ)": 9.24, "r²SCAN-D4": 9.38, "B2GP-PLYP-D3(BJ)": 9.34, "CCSD(T)": 9.34}, {"member": "e⁻ + InCl3(NMe3) → InCl3⁺ + NMe3 + 2 e⁻", "ωB97M-V": 12.6, "PBE0-D3(BJ)": 12.35, "r²SCAN-D4": 12.32, "B2GP-PLYP-D3(BJ)": 12.67}], "agreement": {"margin": 0.05, "all methods": {"on_each_member's_sign": {"agree": 3, "disagree": 0}, "on_each_pair's_order": {"agree": 3, "disagree": 0}}, "PBE0-D3(BJ) against ωB97M-V": {"on_each_member's_sign": {"agree": 3, "disagree": 0}, "on_each_pair's_order": {"agree": 3, "disagree": 0}, "mean_difference": -0.04, "mean_absolute_difference_as_percent_of_the_mean_size": 1.4, "mean_absolute_difference_in_changes_between_members_as_percent_of_their_mean_size": 6.0}, "r²SCAN-D4 against ωB97M-V": {"on_each_member's_sign": {"agree": 3, "disagree": 0}, "on_each_pair's_order": {"agree": 3, "disagree": 0}, "mean_difference": 0.0333, "mean_absolute_difference_as_percent_of_the_mean_size": 2.4, "mean_absolute_difference_in_changes_between_members_as_percent_of_their_mean_size": 8.2}, "B2GP-PLYP-D3(BJ) against ωB97M-V": {"on_each_member's_sign": {"agree": 3, "disagree": 0}, "on_each_pair's_order": {"agree": 3, "disagree": 0}, "mean_difference": 0.0833, "mean_absolute_difference_as_percent_of_the_mean_size": 0.9, "mean_absolute_difference_in_changes_between_members_as_percent_of_their_mean_size": 0.3}, "CCSD(T) against ωB97M-V": {"on_each_member's_sign": {"agree": 2, "disagree": 0}, "on_each_pair's_order": {"agree": 1, "disagree": 0}, "mean_difference": 0.065, "mean_absolute_difference_as_percent_of_the_mean_size": 0.8, "mean_absolute_difference_in_changes_between_members_as_percent_of_their_mean_size": 1.6}}}, {"quantity": "the threshold at 0 K of dissociative attachment, with the electron on what remains, in eV", "methods_and_checks": ["A threshold is the least energy that an electron has to bring for the parts at rest, with no barrier or resonance calculated, and a negative one means that the step gives out energy. Single points in PySCF, in a triple-zeta basis with diffuse functions (quadruple zeta for CCSD(T)), on ωB97X-D3(BJ) structures, with a shared spin–orbit shift and, unless the value is vertical, zero-point energy. A member may never have been made. Each ion has the lowest form that any start reached. Other isomers weren't searched for, and may lie lower. Thresholds of attachment aren't checked against measurements."], "members": [{"member": "e⁻ + In(NMe3) → In⁻ + NMe3", "note": "One determinant may give only part of the spin–orbit lowering of the free In⁻, so thresholds that produce it may be too high.", "ωB97M-V": 0.1, "PBE0-D3(BJ)": 0.04, "r²SCAN-D4": -0.01, "B2GP-PLYP-D3(BJ)": 0.23, "CCSD(T)": 0.09}, {"member": "e⁻ + InCl2(NMe3) → InCl2⁻ + NMe3", "ωB97M-V": -2.15, "PBE0-D3(BJ)": -2.11, "r²SCAN-D4": -2.05, "B2GP-PLYP-D3(BJ)": -2.14, "CCSD(T)": -2.14}, {"member": "e⁻ + InCl3(NMe3) → InCl3⁻ + NMe3", "ωB97M-V": -0.84, "PBE0-D3(BJ)": -0.92, "r²SCAN-D4": -0.99, "B2GP-PLYP-D3(BJ)": -0.76}], "agreement": {"margin": 0.05, "all methods": {"on_each_member's_sign": {"agree": 2, "disagree": 0, "too_close_to_tell": 1}, "on_each_pair's_order": {"agree": 3, "disagree": 0}}, "PBE0-D3(BJ) against ωB97M-V": {"on_each_member's_sign": {"agree": 2, "disagree": 0, "too_close_to_tell": 1}, "on_each_pair's_order": {"agree": 3, "disagree": 0}, "mean_difference": -0.0333, "mean_absolute_difference_as_percent_of_the_mean_size": 5.8, "mean_absolute_difference_in_changes_between_members_as_percent_of_their_mean_size": 5.3}, "r²SCAN-D4 against ωB97M-V": {"on_each_member's_sign": {"agree": 2, "disagree": 0, "too_close_to_tell": 1}, "on_each_pair's_order": {"agree": 3, "disagree": 0}, "mean_difference": -0.0533, "mean_absolute_difference_as_percent_of_the_mean_size": 11.7, "mean_absolute_difference_in_changes_between_members_as_percent_of_their_mean_size": 11.1}, "B2GP-PLYP-D3(BJ) against ωB97M-V": {"on_each_member's_sign": {"agree": 3, "disagree": 0}, "on_each_pair's_order": {"agree": 3, "disagree": 0}, "mean_difference": 0.0733, "mean_absolute_difference_as_percent_of_the_mean_size": 7.1, "mean_absolute_difference_in_changes_between_members_as_percent_of_their_mean_size": 5.3}, "CCSD(T) against ωB97M-V": {"on_each_member's_sign": {"agree": 2, "disagree": 0}, "on_each_pair's_order": {"agree": 1, "disagree": 0}, "mean_difference": 0.0, "mean_absolute_difference_as_percent_of_the_mean_size": 0.9, "mean_absolute_difference_in_changes_between_members_as_percent_of_their_mean_size": 0.9}}}]}